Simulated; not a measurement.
{"formula": "NiCu4Au2", "space_group": "I4/mmm", "property": "electric field gradients and quadrupole couplings", "method": {"name": "r²SCAN", "program": "our DFT code", "known_error": "These runs use's own PAW data, which differ from the ground state's."}, "notes": ["The gradients are for atoms at rest. Vzz is the tensor's principal value of largest size. A coupling is the size of eQVzz/h, for the isotope's tabulated quadrupole moment Q (Stone, IAEA, INDC(NDS)-0833, 2021).", "Spin–orbit coupling is left out, which can move the gradients at and beside Au. In our tests it moved some heavy elements' by next to nothing, and Bi's in Bi₂Se₃ by over half."], "caution": "Some of these results are doubtful; see the notes after them.", "values": {"sites": {"Ni": {"Vzz_1e21_V_per_m2": 0.46, "asymmetry": 0.0, "isotope": "61Ni", "quadrupole_coupling_size_MHz": 1.82, "highest_NQR_line_MHz": 0.908}, "Cu": {"Vzz_1e21_V_per_m2": 2.63, "asymmetry": 0.3, "isotope": "63Cu", "quadrupole_coupling_size_MHz": 14.0, "highest_NQR_line_MHz": 7.1}, "Au": {"Vzz_1e21_V_per_m2": 19.4, "asymmetry": 0.42, "Vzz_axis": "at right angles to c", "isotope": "197Au", "quadrupole_coupling_size_MHz": 257, "highest_NQR_line_MHz": 132}}}, "structure": {"cell": {"a": 5.138, "c": 7.481}, "sites": [["Ni", "2a", 0, 0, 0], ["Cu", "8f", 0.25, 0.25, 0.25], ["Au", "4c", 0, 0.5, 0]], "relaxed_in": "r²SCAN", "starting_structure": "a calculated one from the Alexandria database"}, "ground_state": {"method": "r²SCAN", "program": "our DFT code", "energy_above_hull_meV_per_atom": 103, "magnetic_order": "none"}, "notes_on_the_results": {"notes": ["By Löwdin's projections in our DFT code, Au's d orbitals hold 9.74 electrons, and dxy + dx²−y² − (dxz + dyz)/2 − dz² is −0.06, with z along the axis of Vzz. These counts move charge from anions to cations, so they compare only between sites with like neighbours, and to about 0.03 electron. A positive imbalance makes Vzz more positive, but uneven p orbitals, which aren't counted, often outweigh it.", "The gradient at Au is less sure than the known error says. Those of linear gold(I) were 11 to 38% too small, and those of square-planar gold(III) up to 1.9 mm/s off, most of all where the measured one is near zero.", "The gradient at Ni is less sure than the known error says. In our repeats of gradients over 0.3 × 10²¹ V/m² that passed our other checks, our DFT code's and VASP's sizes differed by over a quarter at 17 of 48 sites of Ni, against 4% of the sites of most other elements.", "At Ni and Cu, a coarser mesh of k-points may change the gradient by up to a quarter, or by 0.04 × 10²¹ V/m² where it is small."]}, "run_times": {"this_property": ["Our DFT code, r²SCAN single point with electric field gradients (7 atoms, 16×16×16 k-mesh): 54 s on 4 vCPUs (Intel Xeon).", "Our DFT code, r²SCAN single point with electric field gradients on a coarser k-mesh as a check (7 atoms, 2,025 k-points): 52 s on 4 vCPUs (Intel Xeon).", "Our DFT code, r²SCAN single point (7 atoms, 10×10×10 k-mesh): 27 s on 4 vCPUs (Intel Xeon).", "Together these used 8.9 vCPU-minutes."]}}